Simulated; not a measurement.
{"formula": "Mn8O13F3", "space_group": "P1", "property": "relaxed structure and formation energy", "method": {"name": "r²SCAN+U (U = 1.7 eV on Mn)", "program": "dft", "known_error": "On oxides and halides with a U in our tests, it missed measured formation enthalpies by 0.03 eV per atom and volumes by 1% on average. Its competing phases and elements may have used any of our builds. Put on one zero, their energies agreed within 0.13 meV per atom in nine of ten, but about one magnetic run in fifty ended in another state."}, "notes": ["A learned potential took the relaxation's first steps, and DFT finished it. No distortion of lower symmetry was looked for, except any that an order of spins or orbitals brings, so the crystal may be unstable against one.", "The hull is built from a list of measured and predicted phases of these elements, in the same method. Most of those were relaxed by a learned potential and then loosely by DFT, which in a few left the potential's cell as it was.", "The energies of the metals with a U, and of O₂, F₂ and Cl₂, each have a shift that is fitted to measured formation enthalpies.", "In our tests on fluorides of Cr and Co, the method favoured the metal's higher valence by about 0.2 eV per metal atom, which bears on the energy above the hull.", "A label such as Mn1 counts that element's sites, in the structure's order.", "The formation energy is relative to Mn's fitted energy, O₂'s fitted energy and F₂'s fitted energy.", "r²SCAN+U can choose the wrong magnetic order, or give one to a crystal that really has none."], "caution": "Some of these results are doubtful; see the notes after them.", "structure": {"cell": {"a": 4.885, "b": 6.951, "c": 7.07, "alpha": 101.63, "beta": 90.64, "gamma": 90.43}, "sites": [["Mn", "1a", 0, 0, 0], ["Mn", "1a", -0.0001, 0.4811, 0.5156], ["Mn", "1a", 0.4652, 0.3441, 0.1473], ["Mn", "1a", 0.4831, 0.323, 0.6676], ["Mn", "1a", 0.4987, 0.8235, 0.6609], ["Mn", "1a", 0.5192, 0.8469, 0.1482], ["Mn", "1a", 0.9654, 0.4767, 0.0126], ["Mn", "1a", 0.9788, 0.9802, 0.5117], ["O", "1a", 0.1444, 0.4703, 0.2576], ["O", "1a", 0.154, 0.2299, 0.5203], ["O", "1a", 0.1703, 0.9612, 0.7435], ["O", "1a", 0.285, 0.3479, 0.9215], ["O", "1a", 0.3198, 0.5726, 0.6378], ["O", "1a", 0.3301, 0.0856, 0.1398], ["O", "1a", 0.648, 0.5893, 0.1396], ["O", "1a", 0.6642, 0.0716, 0.6329], ["O", "1a", 0.6759, 0.8552, 0.9155], ["O", "1a", 0.7859, 0.2493, 0.0194], ["O", "1a", 0.8159, 0.4664, 0.7528], ["O", "1a", 0.8224, 0.7282, 0.5188], ["O", "1a", 0.8316, 0.9702, 0.2545], ["F", "1a", 0.175, 0.7243, 0.019], ["F", "1a", 0.3108, 0.8485, 0.3892], ["F", "1a", 0.6637, 0.3505, 0.3932]], "relaxed_in": "r²SCAN+U (U = 1.7 eV on Mn)", "before_relaxation": {"source": "a calculated one from the Materials Project", "space_group": "P1", "cell": {"a": 4.981, "b": 7.048, "c": 7.165, "alpha": 101.78, "beta": 90.32, "gamma": 90.1}, "sites": [["Mn", "1a", 0, 0, 0], ["Mn", "1a", 0.0023, 0.489, 0.5113], ["Mn", "1a", 0.4727, 0.3419, 0.144], ["Mn", "1a", 0.4848, 0.3309, 0.6643], ["Mn", "1a", 0.4998, 0.8312, 0.6623], ["Mn", "1a", 0.5184, 0.8443, 0.1472], ["Mn", "1a", 0.9728, 0.4774, 0.0067], ["Mn", "1a", 0.98, 0.9891, 0.5098], ["O", "1a", 0.1522, 0.4731, 0.2503], ["O", "1a", 0.1592, 0.2376, 0.5175], ["O", "1a", 0.1678, 0.9681, 0.7448], ["O", "1a", 0.298, 0.3495, 0.9142], ["O", "1a", 0.3242, 0.5801, 0.6367], ["O", "1a", 0.3296, 0.084, 0.1378], ["O", "1a", 0.655, 0.5862, 0.1387], ["O", "1a", 0.66, 0.0793, 0.6338], ["O", "1a", 0.6788, 0.8545, 0.9114], ["O", "1a", 0.7986, 0.2461, 0.0161], ["O", "1a", 0.8164, 0.472, 0.7494], ["O", "1a", 0.8217, 0.7374, 0.5163], ["O", "1a", 0.8344, 0.9723, 0.2502], ["F", "1a", 0.1733, 0.7279, 0.0155], ["F", "1a", 0.316, 0.8515, 0.3935], ["F", "1a", 0.6645, 0.3526, 0.3947]]}}, "values": {"formation_energy_eV_per_atom": -1.985, "energy_above_hull_meV_per_atom": 60, "band_gap_eV": 0.0, "states_at_fermi_level_per_eV_per_atom": 0.05, "unenhanced_sommerfeld_coefficient_mJ_per_K2_per_mol_of_atoms": 0.12, "density_g_per_cm3": 4.98, "volume_Å3_per_atom": 9.8, "magnetic_order": "ferromagnetic", "kind_of_order_is_decided_in_this_method": false, "net_moment_μB_per_formula_unit": 27.0, "dimensions_of_bonding": 3, "is_polar": true, "nearest_neighbours_Å": {"Mn–O": 1.81, "Mn–F": 1.97}, "neighbours": {"Mn1 and Mn4": "5 O at 1.89 to 2.03 Å and 1 F at 2.13 to 2.18 Å [MnO₅F octahedron, uneven bonds, angles 78 to 105°]", "Mn2, Mn3, Mn7 and Mn8": "5 O at 1.81 to 1.96 Å and 1 F at 1.97 to 1.99 Å [MnO₅F octahedron, angles 80 to 99°]", "Mn5": "5 O at 1.91 to 1.96 Å and 1 F at 2.16 Å [MnO₅F octahedron, uneven bonds, angles 78 to 102°]", "Mn6": "4 O at 1.82 to 1.92 Å and 2 F at 1.99 and 2.00 Å [MnO₄F₂ octahedron, angles 83 to 99°]", "O1, O2, O3, O6, O12 and O13": "3 Mn at 1.82 to 2.03 Å", "O4, O5, O7, O8, O9 and O10": "3 Mn at 1.81 to 2.03 Å", "O11": "3 Mn (2 at 1.93 and 1 at 1.96 Å)", "F1, F2 and F3": "3 Mn at 1.97 to 2.18 Å"}, "shortest_distances_of_other_pairs_Å": {"Mn–Mn": 2.84}, "lowest_mixture_of_other_formulas": [{"formula": "MnO2", "space_group": "P4_2/mnm", "share_of_atoms": 0.812, "formation_energy_eV_per_atom": -1.836, "structure_is_from": "the Materials Project"}, {"formula": "MnF2", "space_group": "P4_2/mnm", "share_of_atoms": 0.188, "formation_energy_eV_per_atom": -2.953, "structure_is_from": "the Materials Project"}], "energy_above_that_mixture_meV_per_atom": 60}, "notes_on_the_results": {"notes": ["The states at the Fermi level are averaged over about 0.1 eV. Its bands overlap so little that this average may be what gives it most of them, so they and the Sommerfeld coefficient are only rough.", "Through its 4 to 5 O and 1 to 2 F, each Mn shares edges with 2 Mn, and corners with 8 Mn (Mn–O/F–Mn 119 to 136°).", "No other structure of this formula was found to lie lower.", "Occupations of the d shells' natural orbitals, out of 1 for each spin, with U = 1.7 eV on Mn: Mn1, majority 0.99 × 2, 0.98, 0.92, 0.51 and minority 0.23, 0.14, 0.08, 0.07, 0.06; Mn2, majority 0.99 × 3, 0.55, 0.53 and minority 0.28, 0.26, 0.12, 0.11, 0.09; Mn3, majority 0.99 × 2, 0.98, 0.54, 0.52 and minority 0.30, 0.27, 0.12 × 2, 0.10; Mn4, majority 0.99 × 2, 0.98, 0.92, 0.50 and minority 0.24, 0.14, 0.08, 0.07, 0.06. Other sites are left out.", "The electrons with a U may settle in several states, and this is the lowest that a search found in this cell.", "It has no gap, as the valence and conduction bands overlap, by at least 0.16 eV.", "The crystal comes out as a metal with its U, which suits insulators: a U favours moments, and an order of charges or orbitals that would open a gap can be missed."]}, "run_times": {"relaxation_and_ground_state": ["The learned potential PET-OMat, first guess at the structure, which DFT may not use (24 atoms): 10 s on 4 vCPUs (Intel Xeon).", "r²SCAN+U single point, 64 runs (spin-polarised): from 12 s (24 atoms, 48 k-points) to 4.8 min (48 atoms, 96 k-points) on 16 vCPUs, summing to 52 min.", "r²SCAN+U single point, 6 runs (24 atoms, 24 k-points, spin-polarised, light settings): 32 to 51 s each on 4 vCPUs (Intel Xeon), summing to 4.5 min.", "r²SCAN+U search for the lowest filling of the orbitals, 2 runs (24 atoms, 12 k-points, spin-polarised, light settings): 56 to 84 s each on 4 vCPUs (Intel Xeon).", "r²SCAN+U relaxation, 7 runs (spin-polarised): from 35 s (24 atoms, 80 k-points, 6 steps) to 1.9 min (24 atoms, 80 k-points, 7 steps) on 16 vCPUs, summing to 9.2 min.", "r²SCAN+U single point with band energies, 4 runs (24 atoms, 360 k-points, spin-polarised): from 65 s (bands at 22 k-points) to 4.3 min (bands at 241 k-points) on 16 vCPUs, summing to 10 min.", "Together these used 20 vCPU-hours."]}}